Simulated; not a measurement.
{"formula": "AgCoO3", "space_group": "P-1", "property": "Bader charges", "method": {"name": "r²SCAN+U (U = 2.3 eV on Co), with Bader's analysis of the density", "program": "our DFT code", "known_error": "In our tests on over 100 crystals, our DFT code's and VASP's mean charges of an element differed by 0.01 e in the median, and by about 0.3 e at most, in perchlorates, where our DFT code's match a calculation with all the electrons."}, "notes": ["A Bader charge is not an oxidation state: in a salt it's usually smaller, and in an alloy it also counts how the atoms share the space.", "Our own script averages the atoms' charges, and gives any maximum of the density on a bond between two like atoms of a non-metal or metalloid to those atoms.", "The remaining notes are on the crystal's structure and ground state.", "In a compound of low-spin Fe, Co or Ni without moments, the gap in r²SCAN+U can be too wide as well as too narrow."], "values": {"mean_charges_e": {"Ag": 1.14, "Co": 1.56, "O": -0.9}, "mean_basin_volumes_Å3": {"Ag": 13.3, "Co": 7.2, "O": 10.8}}, "structure": {"cell": {"a": 4.842, "b": 4.969, "c": 5.266, "alpha": 68.94, "beta": 86.63, "gamma": 64.01}, "sites": [["Ag", "2i", 0.1666, 0.2085, 0.4595], ["Co", "2i", 0.3363, 0.8182, 0.0187], ["O", "2i", 0.0322, 0.0249, 0.2218], ["O", "2i", 0.3109, 0.2289, 0.8086], ["O", "2i", 0.4295, 0.3837, 0.2167]], "relaxed_in": "r²SCAN+U (U = 2.3 eV on Co)", "starting_structure": "a calculated one from the Materials Project"}, "ground_state": {"method": "r²SCAN+U", "program": "our DFT code", "energy_above_hull_meV_per_atom": 186, "magnetic_order": "none"}, "run_times": {"this_property": ["Our DFT code, r²SCAN+U single point with Bader charges (10 atoms, 384 k-points): 10 s on 16 vCPUs (AMD EPYC)."]}}